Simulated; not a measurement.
{"step": "SiH4* → SiH3* + H*", "face": "NiSi(010)", "about": "Part of a network of reactions for the thermal atomic layer deposition of NiSi on itself. The slab was cut from the crystal at rev-vdW-DF2's lattice (a = 5.156, b = 3.364, c = 5.600 Å), and is 6.7 Å thick, with its lowest 40% of atoms held and Ni and Si outermost. In rev-vdW-DF2 its surface energy is 16% above that of the lowest face that was tried, (111), at chemical potentials midway between those of the film's equilibria with its two neighbouring solids. In rev-vdW-DF2's tests of this slab with Cl, CO and an adatom, a finer k-mesh than the energies' moved an energy of adsorption by up to 0.01 eV (0.9%), a wider cell (where the site was the same) by 0.05 eV (3.9%), and more held layers by 0.03 eV (2.3%), where the percentages are of those energies' mean size. Large adsorbates in the wide cell also shift the top atoms sideways, by up to 0.5 Å, which those tests don't cover. ", "method": "Plane-wave PAW DFT in our DFT code. rev-vdW-DF2 made the structures and vibrations, from starts that learned potentials proposed, and r²SCAN+rVV10, optB88-vdW and RPBE are single points on those structures. optB88-vdW is close kin to rev-vdW-DF2, so their agreement shows little, and RPBE has no dispersion, so it binds large fragments too weakly. A star marks what is adsorbed. Each fragment is alone in its cell on a clean face, where a film that grows is crowded and rough. Energies are electronic, with no zero-point energy unless they say so. The slab is Ni40Si40, with its lowest 32 atoms held, in a cell of 1.16 nm² by 22.5 Å, with a dipole correction. Its k-mesh is 2×2 shifted for structures and 3×3 shifted for energies, which are extrapolated from a Gaussian smearing of 0.2 eV. Each energy had a search for lower electronic states. rev-vdW-DF2's also tested for a magnet, and the other methods have spin only where it found one. Wavenumbers are with the slab held still, so by the reduced mass the stretch of a bond to one of its atoms is too low, by up to about half where that atom is much the lighter. Reactants and products are each at their lowest found, and apart, from runs that aren't among those timed here. For a metal complex that any cycle doses, a whole silane, H2, O2, O3 and N2O, that is only among the forms in which it lands from the gas. Free molecules and solids were relaxed in rev-vdW-DF2 too, in cells and meshes of their own, and each method has one cutoff for them and the slab. Atoms count as bonded within 1.22 times the sum of their covalent radii plus 0.1 Å, and hollows of different stacking aren't told apart.", "search": "The learned potential PET-MAD began 18 scans and 40 guesses with the bonds half made, and refined the lowest, which it also tried at 24 other places. Another learned potential climbed from 32 copies of the lowest tops. DFT tried 2 of the lowest paths, and a lower one may exist. Moves between sites and conformers are taken to be faster than the step. One calculator jumped between all these structures, which is the likely cause of any warning on its trajectory's energy.", "known_errors": ["Against 15 barriers of small molecules on Ru, Rh, Ir and NiAl, derived from measurements (three are those of functionals that match molecular beams, one of them RPBE), the mean absolute error was 0.41 eV (46% of the mean size) in rev-vdW-DF2, 0.50 (55%) in r²SCAN+rVV10, 0.35 (39%) in optB88-vdW and 0.16 (18%) in RPBE. On average rev-vdW-DF2 put the 7 from the gas 0.56 eV (77%) too low, the 5 splittings on the surface 0.29 eV (31%) too low and the 3 recombinations 0.28 eV (22%) too high. In rev-vdW-DF2, 29 differences between them of over 0.2 eV (0.87 on average) were 58% off, and 86% had the right sign. So rev-vdW-DF2 missed our pass mark (0.2 eV and 25%, with differences under 50% off and 85% right in sign). RPBE met it. Trends between faces are barely tested. No measured case had a halogen, a precursor or a large ligand, or was on Mo or a silicide.", "A random 162 steps were searched again on PET-MAD alone, about three times as hard and from another seed. In rev-vdW-DF2 its top was over 0.1 eV lower (about 14% of a typical barrier) in 24, and that much higher in 11. Only 10 of the lower ones were converged saddles that lead to the products, and those were at most 0.5 eV lower.", "As a test of the program alone, VASP made r²SCAN+rVV10 single points on the same structures for 1099 steps of smaller fragments without spin. Its barriers differed from our DFT code's by a mean 0.004 eV (0.6% of their mean size), and by at most 0.03."], "outcome": "The top is a saddle that was converged on DFT's forces, with a negative curvature along its mode. DFT relaxations from its two sides gave the structures before and after it. Those could stop at 0.05 eV/Å, so either may be a shelf and no true minimum.", "top_above_the_reactants_eV": {"rev-vdW-DF2": 0.13, "r²SCAN+rVV10": 0.18, "optB88-vdW": 0.14, "RPBE": 0.16, "range": "0.05 eV, 33% of their mean size (0.05 eV without RPBE)"}, "top_above_the_free_molecule_eV": {"rev-vdW-DF2": -0.67, "r²SCAN+rVV10": -0.8, "optB88-vdW": -0.55, "RPBE": -0.06, "range": "0.74 eV, 142% of their mean size (0.25 eV without RPBE)", "signs": "agree"}, "reaction_energy_eV": {"rev-vdW-DF2": -0.53, "r²SCAN+rVV10": -0.65, "optB88-vdW": -0.56, "RPBE": -0.51, "range": "0.14 eV, 25% of their mean size (0.12 eV without RPBE)", "signs": "agree"}, "rates": {"about": "By transition-state theory, at kT/h over the highest in free energy of the top and the two sides, with no tunnelling, diffusion or count of equivalent paths. Where two fragments meet, a constant is per site, and is to be multiplied by both coverages. The adsorbate's atoms vibrate harmonically on a rigid slab, with imaginary modes and those under 50 cm⁻¹ raised to that, which understates the entropy of what is loosely bound.", "°C": [200, 300, 400], "forward": {"rev-vdW-DF2_zero_point_change_to_the_top_eV": -0.05, "rev-vdW-DF2_prefactor_over_the_top_at_300_°C_per_s": "9.5e+12", "log10_rate_constant_per_s": {"rev-vdW-DF2": [12.1, 12.3, 12.4], "r²SCAN+rVV10": [11.6, 11.9, 12.1], "optB88-vdW": [12.0, 12.2, 12.4], "RPBE": [11.8, 12.0, 12.2], "range": [0.5, 0.4, 0.3], "range_without_RPBE": [0.5, 0.4, 0.3]}}, "backward": {"rev-vdW-DF2_zero_point_change_to_the_top_eV": -0.05, "rev-vdW-DF2_prefactor_over_the_top_at_300_°C_per_s": "6.6e+12", "log10_rate_constant_per_s": {"rev-vdW-DF2": [6.3, 7.4, 8.3], "r²SCAN+rVV10": [4.4, 5.9, 7.0], "optB88-vdW": [5.9, 7.1, 8.0], "RPBE": [6.1, 7.3, 8.2], "range": [1.9, 1.5, 1.3], "range_without_RPBE": [1.9, 1.5, 1.3]}}, "from_the_gas": {"about": "Of an ideal gas that is trapped at every collision, and then either leaves or takes this step, on 15 sites a nm².", "collisions_per_site_and_s_at_10_Pa": [14000.0, 13000.0, 12000.0], "log10_chance_per_collision": {"rev-vdW-DF2": [0.0, 0.0, 0.0], "r²SCAN+rVV10": [0.0, 0.0, 0.0], "optB88-vdW": [0.0, 0.0, 0.0], "RPBE": [-2.2, -2.2, -2.2], "range": [2.2, 2.2, 2.2], "range_without_RPBE": [0.0, 0.0, 0.0]}}}, "in_rev-vdW-DF2": {"apart": {"SiH4*": "Si to 2 Ni; H to 1 Ni (×2)", "H*": "H to 1 Si", "SiH3*": "Si to 1 Ni and 1 Si; H to 1 Ni"}, "along_the_path": {"before": {"eV_against_the_top_on_the_structures_mesh": -0.13, "parting_Si1–H3_Å": 1.7, "bonded": "Si to 2 Ni; H to 1 Ni (×2)"}, "top": {"eV_against_the_top_on_the_structures_mesh": 0.0, "parting_Si1–H3_Å": 2.22, "bonded": "Si to 2 Ni; H to 1 Ni (×2)"}, "after": {"eV_against_the_top_on_the_structures_mesh": -0.11, "parting_Si1–H3_Å": 2.81, "bonded": "Si to 2 Ni; H to 2 Ni; H to 1 Ni"}}, "at_the_top": {"bonds_to_the_slab_Å": {"Si1–Ni(s)": [2.25, 2.4], "H3–Ni(s)": [1.54], "H5–Ni(s)": [1.66]}, "own_bonds_Å": {"Si1–H2": 1.49, "Si1–H4": 1.5, "Si1–H5": 1.63}, "bader_charge_e": -0.01, "bader_charges_e": {"Si1": 2.02, "H2": -0.64, "H3": -0.2, "H4": -0.64, "H5": -0.55}, "work_function_eV": {"clean": 5.01, "with_it": 4.9}, "d_band_centre_of_the_bonded_atoms_when_clean_eV": -1.77, "largest_move_of_a_slab_atom_Å": 0.25, "wavenumbers_cm-1": "474i 97 172 303 335 450 499 645 739 907 1284 1461 1678 2110 2152", "structure_Å": "Si1 0.00 0.00 2.04; H2 1.07 -0.18 3.06; H3 0.72 1.96 1.29; H4 -1.23 0.52 2.71; H5 -0.43 -1.55 1.78; Ni(s) -0.08 -1.49 0.15; Ni(s) 0.49 1.02 0.09"}}, "doubts": ["Some of these results are doubtful; see the notes after them."], "notes_on_the_results": {"doubts": ["SiH3* has a pose 0.10 eV lower in rev-vdW-DF2 that counts as broken, though its Si–H distance is only 2.08 Å, so its energy depends on where a bond is taken to end."]}, "run_times": ["a search for a fragment's poses with the learned potential PET-MAD (85 atoms): 318 s on 16 vCPUs (Intel Xeon).", "a search for a step's saddles with the learned potential PET-MAD (85 atoms): 406 s on 16 vCPUs (AMD EPYC).", "rev-vdW-DF2 search for a saddle and its ends in our DFT code, with the learned potential PET-MAD choosing the steps (85 atoms): 334 s on 16 vCPUs (AMD EPYC).", "rev-vdW-DF2 relaxation of a slab in our DFT code (80 atoms): 40 s on 16 vCPUs (Intel Xeon).", "rev-vdW-DF2 single point on a slab in our DFT code, with a search for lower electronic states, 3 runs (80 to 85 atoms): 25 to 786 s each on 16 vCPUs (AMD EPYC, Intel Xeon).", "r²SCAN+rVV10 single point on a slab in our DFT code, with a search for lower electronic states, 2 runs (80 to 85 atoms): 243 to 274 s each on 16 vCPUs (Intel Xeon).", "optB88-vdW single point on a slab in our DFT code, with a search for lower electronic states, 2 runs (80 to 85 atoms): 48 to 84 s each on 16 vCPUs (Intel Xeon).", "RPBE single point on a slab in our DFT code, with a search for lower electronic states, 2 runs (80 to 85 atoms): 28 to 88 s each on 16 vCPUs (AMD EPYC, Intel Xeon).", "searches for saddles and their ends with a learned potential, and not DFT (85 atoms): 16 s on one shared H100.", "rev-vdW-DF2 force constants of an adsorbate by finite differences in our DFT code (85 atoms): 611 s on 16 vCPUs (Intel Xeon)."]}